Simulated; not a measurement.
{"formula": "C12H15Cl3NO5P", "space_group": "P2_1", "property": "Bader charges", "method": {"name": "r²SCAN+rVV10, with Bader's analysis of the density", "program": "our DFT code", "known_error": "In our tests on over 100 crystals, our DFT code's and VASP's mean charges of an element differed by 0.01 e in the median, and by about 0.3 e at most, in perchlorates, where our DFT code's match a calculation with all the electrons."}, "notes": ["Sites are numbered by element in the order of the structure's list, and are given only where an element's atoms differ by 0.05 e or more.", "A Bader charge is not an oxidation state: in a salt it's usually smaller, and in an alloy it also counts how the atoms share the space.", "Our own script averages the atoms' charges, and gives any maximum of the density on a bond between two like atoms of a non-metal or metalloid to those atoms.", "The remaining notes are on the crystal's structure and ground state.", "In a crystal of molecules, the gap in r²SCAN+rVV10 was typically 35 to 45% narrower than by G₀W₀ in our tests."], "values": {"mean_charges_e": {"C": 0.3, "H": 0.07, "P": 3.6, "O": -1.31, "N": -1.22, "Cl": -0.16}, "charges_of_unlike_sites_e": {"C1": 0.29, "C2": 0.0, "C3": 0.0, "C4": 0.41, "C5": 0.36, "C6": -0.3, "C7": 0.47, "C8": 1.61, "C9": -0.08, "C10": -0.07, "C11": 0.39, "C12": 0.46, "H1": 0.01, "H2": 0.07, "H3": 0.08, "H4": 0.04, "H5": 0.03, "H6": 0.07, "H7": 0.07, "H8": 0.1, "H9": 0.09, "H10": 0.05, "H11": 0.09, "H12": 0.08, "H13": 0.16, "H14": 0.06, "H15": 0.09, "O1": -1.38, "O2": -1.38, "O3": -1.51, "O4": -1.21, "O5": -1.06}, "mean_basin_volumes_Å3": {"C": 8.2, "H": 6.2, "P": 3.6, "O": 15.9, "N": 10.5, "Cl": 27.2}}, "structure": {"cell": {"a": 5.605, "b": 15.141, "c": 8.714, "beta": 95.34}, "sites": [["C", "2a", 0.0217, -0.0004, 0.0514], ["C", "2a", 0.0267, 0.4484, 0.1003], ["C", "2a", 0.1228, 0.5, 0.2454], ["C", "2a", 0.1199, 0.8514, 0.448], ["C", "2a", 0.1873, 0.6026, 0.6939], ["C", "2a", 0.2463, 0.3781, 0.902], ["C", "2a", 0.2495, 0.3896, 0.0738], ["C", "2a", 0.2638, 0.5053, 0.7343], ["C", "2a", 0.2636, 0.3184, 0.1946], ["C", "2a", 0.3359, 0.36, 0.3258], ["C", "2a", 0.3473, 0.161, 0.7937], ["C", "2a", 0.3729, 0.4556, 0.2828], ["H", "2a", 0.0079, 0.4955, 0.3393], ["H", "2a", -0.0009, 0.5704, 0.9638], ["H", "2a", 0.1286, 0.9081, 0.881], ["H", "2a", 0.0382, 0.9159, 0.4609], ["H", "2a", 0.1484, 0.5697, 0.2196], ["H", "2a", 0.1521, 0.8196, 0.56], ["H", "2a", 0.2017, 0.9857, 0.1049], ["H", "2a", 0.2017, 0.2514, 0.1775], ["H", "2a", 0.2862, 0.8585, 0.3938], ["H", "2a", 0.2787, 0.1466, 0.6751], ["H", "2a", 0.3471, 0.3344, 0.4421], ["H", "2a", 0.3949, 0.1001, 0.8555], ["H", "2a", 0.4246, 0.3661, 0.865], ["H", "2a", 0.5033, 0.4935, 0.3558], ["H", "2a", 0.5025, 0.2048, 0.7978], ["P", "2a", 0.0385, 0.2922, 0.8256], ["O", "2a", 0.0468, 0.2958, 0.645], ["O", "2a", 0.1585, 0.201, 0.8729], ["O", "2a", 0.2007, 0.8014, 0.1192], ["O", "2a", 0.414, 0.47, 0.6617], ["O", "2a", 0.4436, 0.4473, 0.1285], ["N", "2a", 0.156, 0.4652, 0.8469], ["Cl", "2a", 0.128, 0.1067, 0.3568], ["Cl", "2a", 0.2725, 0.6745, 0.8509], ["Cl", "2a", 0.3298, 0.6391, 0.5319]], "relaxed_in": "r²SCAN+rVV10", "starting_structure": "a measured one from the Crystallography Open Database"}, "ground_state": {"method": "r²SCAN+rVV10", "program": "our DFT code", "energy_above_hull_meV_per_atom": 316, "magnetic_order": "none"}, "notes_on_the_results": {"notes": ["The remaining notes are on the crystal's structure and ground state.", "Its volume ends 8% smaller than in the measured structure from which it began. The calculation leaves out thermal and zero-point expansion."]}, "run_times": {"this_property": ["Our DFT code, r²SCAN+rVV10 single point with Bader charges (74 atoms, 56 k-points): 48 s on 16 vCPUs (AMD EPYC)."]}}